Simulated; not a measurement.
{"formula": "Pt5AlGe", "space_group": "P4/mmm", "property": "optical response and colour of a metal", "method": {"name": "r²SCAN", "program": "dft", "known_error": "In our tests on 21 metals, its reflectance near 633 nm missed the measured one by 4 percentage points in the median, but by 19 to 28 in copper, TiN and AuAl₂, and in an earlier test by 38 in VN."}, "notes": ["The spectrum is that of independent particles, without local fields or spin–orbit coupling. The free electrons' damping isn't calculated, but taken as 0.1 eV. The transitions between bands are smeared by 0.1 eV, and their lifetimes, which would smooth peaks and dips, are left out.", "A reflectance is a flat surface's at normal incidence, and the colour is that of its mirror reflection in daylight. They and ε are means over polarisations. The film is free-standing and has that mean ε, and the sunlight is AM1.5G. The sphere is far smaller than the wavelength, and a value for a range is a mean over photon energy. The dip is the lowest clear local minimum from 390 to 750 nm, and its place is only rough.", "The lowest plasmon is taken as the first energy at which ε₁ rises through zero with an ε₂ under 2, or under 5 if that zero is sharp. The strongest peak of energy loss can lie far higher. Over 8 eV ε₁ often grazes zero, so the plasmon can be many eV wide, and another zero could have counted. Its energy hasn't been tested against measurement."], "structure": {"cell": {"a": 3.928, "c": 7.048}, "sites": [["Pt", "1a", 0, 0, 0], ["Pt", "4i", 0, 0.5, 0.2743], ["Al", "1c", 0.5, 0.5, 0], ["Ge", "1b", 0, 0, 0.5]], "relaxed_in": "r²SCAN", "starting_structure": "a calculated one from the Open Quantum Materials Database"}, "values": {"unscreened_plasma_energy_of_free_electrons_eV": 4.35, "least_unscreened_plasma_energy_over_polarisations_eV": 4.25, "polarisation_of_plasmon_and_onset": "none, as they are those of the mean ε", "lowest_plasmon_eV": 21.96, "interband_onset_eV": null, "reflectance_percent": {"450 nm": 66, "550 nm": 60, "633 nm": 63, "650 nm": 64}, "permittivity_at_633_nm": {"ε1": -4.3, "ε2": 34}, "dip_in_reflectance": {"wavelength_nm": 560, "reflectance_percent": 60}, "interband_ε2": {"0.5 eV": 30, "0.75 eV": 22, "1 eV": 19, "1.25 eV": 25, "1.5 eV": 44, "2 eV": 32, "3 eV": 15, "5 eV": 6.5}, "plasmonic_quality_−ε1/ε2_at_633_nm": 0.13, "colour_CIELAB": {"L*": 83, "a*": 2, "b*": -3, "C*": 4}, "sunlight_absorbed_by_an_opaque_piece_percent": 39, "daylight_through_a_10_nm_film_percent": 14, "width_of_hyperbolic_range_eV": 0.0, "absorption_of_a_small_sphere_in_water_um2_per_um3": {"400 to 700 nm": 10, "700 to 1350 nm": 2.9}, "mean_interband_ε2_from_800_to_2500_nm": 27}, "ground_state": {"method": "r²SCAN", "program": "dft", "energy_above_hull_meV_per_atom": 3, "magnetic_order": "none"}, "notes_on_the_results": {"notes": ["The DFT code found the electrons' ground state again for the spectrum, with its own PAW datasets, at the structure that an earlier build had relaxed. The spectrum's ε₁ includes, at each photon energy, the part from the empty bands above those that are summed, and from the atoms' cores where their datasets allow that.", "The free electrons' plasma energy is 4.35 eV (4.4 across c and 4.2 along c). The mean ε₁ first rises through zero at 0.83 eV, but with an ε₂ of 22 that is too damped to count as a plasmon. The lowest zero that is sharp, or has little loss, is the plasmon at 21.96 eV.", "Up to 8 eV, the mean ε₂ of the transitions between bands has a local peak of 49 at 1.6 eV. It is already over 1 at 0.3 eV, the lowest energy that is looked at, so no onset is given. A clear window, in which it stays under 1 just above the plasmon, is looked for only where the plasmon lies under 5 eV.", "At 633 nm, depending on the polarisation, it reflects 60% across c and 70% along c, a contrast of 9 points by the unrounded values.", "The absorption of a small sphere of it in water has no strong, clear peak between 0.5 and 5 eV, but rises to 67 μm² per μm³ by 5 eV. The sphere's plasmon needs ε₁ near −3.5 and a small ε₂.", "From 5.30 eV to 5.75 eV, ε₁ is negative for one polarisation and positive for another, and that is the widest of several such stretches. But to count as hyperbolic it has to be larger in size than ε₂ in both, and no such range is 0.05 eV wide. Within that stretch it comes nearest at 5.35 eV, where ε is −0.29 + 6.8i across c and 0.21 + 4.9i along c."]}, "run_times": {"this_property": ["r²SCAN single point with independent-particle optics (7 atoms, 512 k-points, 60 empty bands, k·p interpolation between the k-points): 61 s on 16 vCPUs (Intel Xeon)."]}}